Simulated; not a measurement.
{"formula": "Y2PdGa7", "space_group": "P4mm", "property": "relaxed structure and formation energy", "method": {"name": "r²SCAN", "program": "dft", "known_error": "On alloys and other crystals with few anions or none in our tests, it missed measured formation enthalpies by 0.05 eV per atom and volumes by 1.5% on average. Its competing phases and elements may have used any of our builds. Put on one zero, their energies agreed within 0.13 meV per atom in nine of ten, but about one magnetic run in fifty ended in another state."}, "notes": ["A learned potential took the relaxation's first steps, and DFT finished it. No distortion of lower symmetry was looked for, except any that an order of spins or orbitals brings, so the crystal may be unstable against one.", "The hull is built from a list of measured and predicted phases of these elements, in the same method. Most of those were relaxed by a learned potential and then loosely by DFT, which in a few left the potential's cell as it was.", "In our tests the cohesive energies of 22 transition metals missed by 0.4 eV per atom on average, and a compound carries its elements' errors in proportion.", "The states at the Fermi level are averaged over about 0.1 eV.", "A label such as Y1 counts that element's sites, in the structure's order.", "The formation energy is relative to hcp Y (ferromagnetic in r²SCAN, unlike the real metal; the moments lower that metal by about 40 meV per Y atom), fcc Pd (ferromagnetic in r²SCAN, unlike the real metal; the moments lower that metal by about 10 meV per Pd atom) and α-Ga.", "Our list of phases has no other structure of this formula, so none was compared."], "values": {"formation_energy_eV_per_atom": -0.58, "energy_above_hull_meV_per_atom": 43, "cohesive_energy_eV_per_atom": 3.8, "band_gap_eV": 0.0, "states_at_fermi_level_per_eV_per_atom": 0.22, "unenhanced_sommerfeld_coefficient_mJ_per_K2_per_mol_of_atoms": 0.52, "density_g_per_cm3": 6.82, "volume_Å3_per_atom": 18.82, "magnetic_order": "none", "dimensions_of_bonding": 3, "is_polar": true, "nearest_neighbours_Å": {"Ga–Ga": 2.4, "Pd–Ga": 2.41, "Y–Ga": 3.13}, "neighbours": {"Y1": "16 Ga at 3.13 to 3.54 Å", "Y2": "12 Ga (4 at 3.13, 4 at 3.35 and 4 at 3.42 Å) and 4 Pd at 3.26 Å", "Pd": "5 Ga (1 at 2.41 and 4 at 2.48 Å) and 4 Y at 3.26 Å", "Ga1": "1 Pd at 2.41 Å, 4 Ga at 2.62 Å and 4 Y at 3.13 Å", "Ga2": "5 Ga (1 at 2.40 and 4 at 2.61 Å) and 4 Y at 3.13 Å", "Ga3": "5 Ga (1 at 2.40 and 4 at 2.55 Å) and 4 Y at 3.27 Å", "Ga4": "2 Pd at 2.48 Å, 6 Ga (2 at 2.61 and 4 at 2.96 Å) and 4 Y (2 at 3.31 and 2 at 3.42 Å) [distorted cuboctahedron]", "Ga5": "8 Ga (2 at 2.55, 2 at 2.62 and 4 at 2.96 Å) and 4 Y (2 at 3.35 and 2 at 3.54 Å) [distorted cuboctahedron]"}, "lowest_mixture_of_other_formulas": [{"formula": "Y4Pd3Ga16", "space_group": "P4/mmm", "share_of_atoms": 0.575, "formation_energy_eV_per_atom": -0.608, "structure_is_from": "Alexandria"}, {"formula": "Y4PdGa12", "space_group": "Im-3m", "share_of_atoms": 0.425, "formation_energy_eV_per_atom": -0.643, "structure_is_from": "the Materials Project"}], "energy_above_that_mixture_meV_per_atom": 43}, "structure": {"cell": {"a": 4.183, "c": 10.752}, "sites": [["Y", "1a", 0, 0, 0], ["Y", "1b", 0.5, 0.5, 0.491], ["Pd", "1a", 0, 0, 0.3633], ["Ga", "1a", 0, 0, 0.5874], ["Ga", "1b", 0.5, 0.5, 0.0938], ["Ga", "1b", 0.5, 0.5, 0.8704], ["Ga", "2c", 0.5, 0, 0.239], ["Ga", "2c", 0.5, 0, 0.734]], "relaxed_in": "r²SCAN", "before_relaxation": {"source": "a guess, made by putting other elements into another crystal's structure, and relaxing or resizing it with learned potentials", "space_group": "P4mm", "cell": {"a": 4.211, "c": 10.649}, "sites": [["Y", "1a", 0, 0, 0], ["Y", "1b", 0.5, 0.5, 0.4779], ["Pd", "1a", 0, 0, 0.3565], ["Ga", "1a", 0, 0, 0.5829], ["Ga", "1b", 0.5, 0.5, 0.0909], ["Ga", "1b", 0.5, 0.5, 0.8662], ["Ga", "2c", 0.5, 0, 0.2346], ["Ga", "2c", 0.5, 0, 0.728]]}}, "notes_on_the_results": {"notes": ["The relaxed crystal is itself among the listed phases, one built by analogy with a form of Ce₂PdGa₇.", "No lower state came from starting with parallel spins."]}, "run_times": {"relaxation_and_ground_state": ["The learned potential PET-MAD, first guess at the structure, which DFT may not use (10 atoms): 11 s on 4 vCPUs (AMD EPYC).", "r²SCAN single point, 5 runs (10 atoms): from 8 s (64 k-points, spin-polarised) to 21 s (196 k-points, spin-polarised, light settings) on 4 vCPUs, summing to 62 s.", "r²SCAN relaxation (10 atoms, 196 k-points, 5 steps): 18 s on 4 vCPUs (AMD EPYC).", "r²SCAN relaxation (10 atoms, 486 k-points, 4 steps): 7 s on 16 vCPUs (AMD EPYC).", "r²SCAN single point with band energies (10 atoms, 256 k-points, bands at 126 k-points): 16 s on 16 vCPUs (Intel Xeon).", "Together these used 12 vCPU-minutes."]}}